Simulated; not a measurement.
{"formula": "Cs2MgZn2S4", "space_group": "C2/m", "property": "relaxed structure and formation energy", "method": {"name": "r²SCAN+rVV10", "program": "dft"}, "notes": ["A learned potential took the relaxation's first steps, and DFT finished it. No distortion of lower symmetry was looked for, except any that an order of spins or orbitals brings, so the crystal may be unstable against one.", "The hull is built from a list of measured and predicted phases of these elements, in the same method. Most of those were relaxed by a learned potential and then loosely by DFT, which in a few left the potential's cell as it was.", "A label such as S1 counts that element's sites, in the structure's order.", "The formation energy is relative to bcc Cs, hcp Mg, hcp Zn and orthorhombic S₈.", "Our list of phases has no other structure of this formula, so none was compared.", "The gap in r²SCAN+rVV10 is typically 20 to 30% too narrow, by our tests."], "values": {"formation_energy_eV_per_atom": -1.309, "energy_above_hull_meV_per_atom": 30, "cohesive_energy_eV_per_atom": 3.43, "band_gap_eV": 3.42, "gap_is_direct": true, "least_direct_gap_eV": 3.42, "density_g_per_cm3": 4.13, "volume_Å3_per_atom": 24.55, "magnetic_order": "none", "dimensions_of_bonding": 3, "is_polar": false, "nearest_neighbours_Å": {"Zn–S": 2.28, "Mg–S": 2.61, "Cs–S": 3.5}, "neighbours": {"Cs": "7 S at 3.50 to 3.53 Å", "Mg": "6 S (4 at 2.61 and 2 at 2.96 Å) [MgS₆ octahedron, uneven bonds, angles 84 to 96°]", "Zn": "4 S (1 at 2.28, 2 at 2.36 and 1 at 2.45 Å) [ZnS₄ tetrahedron, angles 102 to 118°]", "S1": "3 Zn (2 at 2.36 and 1 at 2.45 Å), 1 Mg at 2.96 Å and 3 Cs (1 at 3.50 and 2 at 3.52 Å)", "S2": "1 Zn at 2.28 Å, 2 Mg at 2.61 Å and 4 Cs (2 at 3.51 and 2 at 3.53 Å)"}, "shortest_distances_of_other_pairs_Å": {"Zn–Zn": 3.04, "Mg–Zn": 3.26, "Cs–Cs": 3.78, "Cs–Zn": 3.85, "Mg–Mg": 3.88}, "lowest_mixture_of_other_formulas": [{"formula": "Cs2Zn3S4", "space_group": "Ibam", "share_of_atoms": 0.667, "formation_energy_eV_per_atom": -1.189, "structure_is_from": "the Materials Project"}, {"formula": "Cs2Mg3S4", "space_group": "Ibam", "share_of_atoms": 0.333, "formation_energy_eV_per_atom": -1.639, "structure_is_by_analogy": true}], "energy_above_that_mixture_meV_per_atom": 30}, "structure": {"cell": {"a": 15.128, "b": 3.876, "c": 7.875, "beta": 106.9}, "sites": [["Cs", "4i", 0.1293, 0, 0.5391], ["Mg", "2a", 0, 0, 0], ["Zn", "4i", 0.3301, 0, 0.0221], ["S", "4i", 0.2031, 0, 0.1571], ["S", "4i", 0.4775, 0, 0.2051]], "relaxed_in": "r²SCAN+rVV10", "before_relaxation": {"source": "a calculated one from the Alexandria database", "space_group": "C2/m", "cell": {"a": 15.582, "b": 3.924, "c": 7.941, "beta": 106.95}, "sites": [["Cs", "4i", 0.1275, 0, 0.5381], ["Mg", "2a", 0, 0, 0], ["Zn", "4i", 0.3297, 0, 0.0196], ["S", "4i", 0.206, 0, 0.1594], ["S", "4i", 0.4756, 0, 0.201]]}}, "notes_on_the_results": {"notes": ["Through its 6 S, Mg shares edges with 2 Mg and 4 Zn, and corners with 2 Zn. Through its 4 S, Zn shares edges with 2 Mg and 2 Zn, and corners with 1 Mg and 2 Zn (Zn–S–Zn 110°). That count leaves out Cs.", "No moments survive from a start with parallel spins.", "The band gap is direct, at Γ."], "on_the_method": {"known_error": "On compounds with a large volume per atom in our tests, it missed measured formation enthalpies by 0.06 eV per atom and volumes by 1.7% on average. Its competing phases and elements may have used any of our builds. Put on one zero, their energies agreed within 0.13 meV per atom in nine of ten, but about one magnetic run in fifty ended in another state."}}, "run_times": {"relaxation_and_ground_state": ["The learned potential PET-MAD, first guess at the structure, which DFT may not use (9 atoms): 12 s on 4 vCPUs (AMD EPYC).", "r²SCAN+rVV10 single point (9 atoms, 48 k-points, spin-polarised): 14 s on 4 vCPUs (Intel Xeon).", "r²SCAN+rVV10 single point (9 atoms, 200 k-points): 8 s on 16 vCPUs (Intel Xeon).", "r²SCAN+rVV10 relaxation (9 atoms, 48 k-points, 6 steps): 9 s on 16 vCPUs (Intel Xeon).", "r²SCAN+rVV10 single point with band energies (9 atoms, 48 k-points, bands at 108 k-points): 9 s on 16 vCPUs (Intel Xeon).", "r²SCAN+rVV10 single point with band energies (9 atoms, 48 k-points, bands at 15 k-points): 12 s on 4 vCPUs (Intel Xeon).", "Together these used 9.5 vCPU-minutes."]}}